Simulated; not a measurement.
{"series": "On CoCl₂(10-14), one Co atom takes 1 of an anionic ligand in exchange for the surface's halide", "what_changes": "the ligand", "about": "These values are gathered from the members' own records, and the series may have further members that aren't given here. A pair of members is compared in the methods that have both. The methods disagree on it if two put it in opposite orders, each by more than any stated margin, and it's otherwise too close to tell if one is within that margin. Signs are counted likewise. A percentage is null where the mean size is within the margin. Agreement between methods doesn't show that they're right.", "quantities": [{"quantity": "the energy to take up the last ligand from its acid, in eV", "methods_and_checks": ["A model of a step in thermal atomic layer etching. Materials and reagents are varied systematically, so this pair needn't be a known or workable etch. Each value is the energy of its equation's right side less the left, so a large positive one is a very unfavourable step. What isn't in square brackets is a gas. Each gas is the one written molecule, though some would condense or form dimers, as those of Al and Ga do strongly. Plane-wave PAW DFT, with no zero-point terms. Learned potentials proposed the structures, r²SCAN+rVV10 converged them, and any other method is a single point on those. RPBE has no dispersion term, so can put a state that dispersion binds, as it does a large adsorbed molecule, far too high. This sort missed our check against the temperatures at which chlorosilanes and TiCl₄ begin to etch fluoride powders, which tests only an order. Over 17 cases, the energy of an atom's whole removal from one flat face in r²SCAN+rVV10 put 28 of 38 like pairs (74%) in the measured order, where the mark was 75% and chance gives 50%. Those cases rest on seven slabs, and no other ligand or sort of surface was tested. With two or more ligands on the atom, one search alone can miss a far lower form. "], "members": [{"member": "Br", "note": "[surface] + HBr → [Co with 1 Br] + HCl. HSE06-D3(BJ) is less sure here.", "r²SCAN+rVV10": -0.13, "HSE06-D3(BJ)": -0.16, "rev-vdW-DF2": -0.15, "RPBE": -0.06, "ωB97M-V": -0.1}, {"member": "CH₃", "note": "[surface] + CH₄ → [Co with 1 CH₃] + HCl. In r²SCAN+rVV10 another spin of the surface lies within 0.3 eV, which the other methods didn't calculate and may prefer. HSE06-D3(BJ) is less sure here.", "r²SCAN+rVV10": 2.53, "HSE06-D3(BJ)": 2.55, "rev-vdW-DF2": 2.34, "RPBE": 2.3, "ωB97M-V": 2.52}, {"member": "C₂H₅", "note": "[surface] + C₂H₆ → [Co with 1 C₂H₅] + HCl. In r²SCAN+rVV10 another spin of the surface lies within 0.3 eV, which the other methods didn't calculate and may prefer. In the surface with 1 C₂H₅ on its Co atom and 1 Cl fewer, the gap has all but closed in r²SCAN+rVV10, and the methods can differ much over that. HSE06-D3(BJ) is less sure here. Its own record lists a doubt.", "r²SCAN+rVV10": 2.43, "HSE06-D3(BJ)": 3.27, "rev-vdW-DF2": 1.35, "RPBE": 1.76}, {"member": "H", "note": "[surface] + H₂ → [Co with 1 H] + HCl. HSE06-D3(BJ), RPBE and rev-vdW-DF2 are less sure here. Its own record lists a doubt.", "r²SCAN+rVV10": 1.75, "HSE06-D3(BJ)": 1.75, "rev-vdW-DF2": 1.17, "RPBE": 0.93}, {"member": "HCOO", "note": "[surface] + HCOOH → [Co with 1 HCOO] + HCl. HSE06-D3(BJ) is less sure here.", "r²SCAN+rVV10": 0.15, "HSE06-D3(BJ)": 0.31, "rev-vdW-DF2": 0.22, "ωB97M-V": 0.18}, {"member": "I", "note": "[surface] + HI → [Co with 1 I] + HCl. HSE06-D3(BJ) is less sure here.", "r²SCAN+rVV10": -0.15, "HSE06-D3(BJ)": -0.23, "rev-vdW-DF2": -0.22, "RPBE": -0.09, "ωB97M-V": -0.11}, {"member": "Me₂amd", "note": "[surface] + H(Me₂amd) → [Co with 1 Me₂amd] + HCl. In r²SCAN+rVV10 another spin of the surface lies within 0.3 eV, which the other methods didn't calculate and may prefer. Me₂amd is N,N'-dimethylacetamidinate. HSE06-D3(BJ) and rev-vdW-DF2 are less sure here.", "r²SCAN+rVV10": 0.17, "HSE06-D3(BJ)": 0.27, "rev-vdW-DF2": 0.12, "RPBE": 0.75}, {"member": "NMe₂", "note": "[surface] + HNMe₂ → [Co with 1 NMe₂] + HCl. NMe₂ is dimethylamide. HSE06-D3(BJ) and rev-vdW-DF2 are less sure here.", "r²SCAN+rVV10": 0.62, "HSE06-D3(BJ)": 0.75, "rev-vdW-DF2": 0.52, "RPBE": 0.92}, {"member": "OCH₃", "note": "[surface] + CH₃OH → [Co with 1 OCH₃] + HCl. HSE06-D3(BJ) and ωB97M-V are less sure here.", "r²SCAN+rVV10": 0.41, "rev-vdW-DF2": 0.45, "RPBE": 0.66, "ωB97M-V": 0.38}, {"member": "OH", "note": "[surface] + H₂O → [Co with 1 OH] + HCl. With 1 OH, 1 OH lies under the surface, and no way there was calculated. So that state's energy isn't that of binding on top. HSE06-D3(BJ) is less sure here.", "r²SCAN+rVV10": 0.34, "HSE06-D3(BJ)": 0.45, "rev-vdW-DF2": 0.43, "RPBE": 0.4, "ωB97M-V": 0.31}, {"member": "acac", "note": "[surface] + Hacac → [Co with 1 acac] + HCl. acac is acetylacetonate. HSE06-D3(BJ) is less sure here.", "r²SCAN+rVV10": 0.2, "HSE06-D3(BJ)": 0.31, "rev-vdW-DF2": 0.27, "RPBE": 0.84}, {"member": "dmae", "note": "[surface] + Hdmae → [Co with 1 dmae] + HCl. dmae is 2-dimethylaminoethoxide. HSE06-D3(BJ) is less sure here. Its own record lists a doubt.", "r²SCAN+rVV10": -0.58, "HSE06-D3(BJ)": -0.4, "rev-vdW-DF2": -0.45, "RPBE": 0.41, "ωB97M-V": -0.69}, {"member": "hfac", "note": "[surface] + Hhfac → [Co with 1 hfac] + HCl. hfac is hexafluoroacetylacetonate. HSE06-D3(BJ) is less sure here.", "r²SCAN+rVV10": 0.37, "HSE06-D3(BJ)": 0.57, "rev-vdW-DF2": 0.5, "RPBE": 1.07, "ωB97M-V": 0.32}]}, {"quantity": "the energy for the atom to leave with its ligands, in eV", "methods_and_checks": ["A model of a step in thermal atomic layer etching. Materials and reagents are varied systematically, so this pair needn't be a known or workable etch. Each value is the energy of its equation's right side less the left, so a large positive one is a very unfavourable step. What isn't in square brackets is a gas. Each gas is the one written molecule, though some would condense or form dimers, as those of Al and Ga do strongly. Plane-wave PAW DFT, with no zero-point terms. Learned potentials proposed the structures, r²SCAN+rVV10 converged them, and any other method is a single point on those. RPBE has no dispersion term, so can put a state that dispersion binds, as it does a large adsorbed molecule, far too high. This sort missed our check against the temperatures at which chlorosilanes and TiCl₄ begin to etch fluoride powders, which tests only an order. Over 17 cases, the energy of an atom's whole removal from one flat face in r²SCAN+rVV10 put 28 of 38 like pairs (74%) in the measured order, where the mark was 75% and chance gives 50%. Those cases rest on seven slabs, and no other ligand or sort of surface was tested. With two or more ligands on the atom, one search alone can miss a far lower form. "], "members": [{"member": "Br", "note": "[Co with 1 Br] → [vacancy] + CoClBr. HSE06-D3(BJ) is less sure here.", "r²SCAN+rVV10": 2.84, "HSE06-D3(BJ)": 3.04, "rev-vdW-DF2": 2.14, "RPBE": 0.8, "ωB97M-V": 3.08}, {"member": "CH₃", "note": "[Co with 1 CH₃] → [vacancy] + CoCl(CH₃). In r²SCAN+rVV10 another spin of the surface lies within 0.3 eV, which the other methods didn't calculate and may prefer. HSE06-D3(BJ) is less sure here.", "r²SCAN+rVV10": 2.27, "HSE06-D3(BJ)": 2.39, "rev-vdW-DF2": 1.67, "RPBE": 0.43, "ωB97M-V": 2.51}, {"member": "C₂H₅", "note": "[Co with 1 C₂H₅] → [vacancy] + CoCl(C₂H₅). In r²SCAN+rVV10 another spin of the surface lies within 0.3 eV, which the other methods didn't calculate and may prefer. In the surface with 1 C₂H₅ on its Co atom and 1 Cl fewer, the gap has all but closed in r²SCAN+rVV10, and the methods can differ much over that. In r²SCAN+rVV10 another spin of CoCl(C₂H₅) lies within 0.3 eV, which the other methods didn't calculate and may prefer. HSE06-D3(BJ) is less sure here. Its own record lists a doubt.", "r²SCAN+rVV10": 2.38, "HSE06-D3(BJ)": 1.73, "rev-vdW-DF2": 2.63, "RPBE": 0.99}, {"member": "H", "note": "[Co with 1 H] → [vacancy] + CoHCl. HSE06-D3(BJ), RPBE and rev-vdW-DF2 are less sure here. Its own record lists a doubt.", "r²SCAN+rVV10": 2.81, "HSE06-D3(BJ)": 2.86, "rev-vdW-DF2": 2.65, "RPBE": 1.54}, {"member": "HCOO", "note": "[Co with 1 HCOO] → [vacancy] + CoCl(HCOO). HSE06-D3(BJ) is less sure here.", "r²SCAN+rVV10": 2.91, "HSE06-D3(BJ)": 2.96, "rev-vdW-DF2": 2.23, "RPBE": 0.74, "ωB97M-V": 3.1}, {"member": "I", "note": "[Co with 1 I] → [vacancy] + CoClI. HSE06-D3(BJ) is less sure here.", "r²SCAN+rVV10": 2.81, "HSE06-D3(BJ)": 3.06, "rev-vdW-DF2": 2.14, "RPBE": 0.75, "ωB97M-V": 3.06}, {"member": "Me₂amd", "note": "[Co with 1 Me₂amd] → [vacancy] + CoCl(Me₂amd). In r²SCAN+rVV10 another spin of the surface lies within 0.3 eV, which the other methods didn't calculate and may prefer. HSE06-D3(BJ) and rev-vdW-DF2 are less sure here.", "r²SCAN+rVV10": 2.76, "HSE06-D3(BJ)": 2.87, "rev-vdW-DF2": 2.08, "RPBE": 0.36}, {"member": "NMe₂", "note": "[Co with 1 NMe₂] → [vacancy] + CoCl(NMe₂). HSE06-D3(BJ) and rev-vdW-DF2 are less sure here.", "r²SCAN+rVV10": 3.07, "HSE06-D3(BJ)": 3.28, "rev-vdW-DF2": 2.31, "RPBE": 0.77}, {"member": "OCH₃", "note": "[Co with 1 OCH₃] → [vacancy] + CoCl(OCH₃). HSE06-D3(BJ) and ωB97M-V are less sure here.", "r²SCAN+rVV10": 3.06, "HSE06-D3(BJ)": 3.25, "rev-vdW-DF2": 2.18, "RPBE": 0.82, "ωB97M-V": 3.48}, {"member": "OH", "note": "[Co with 1 OH] → [vacancy] + CoCl(OH). With 1 OH, 1 OH lies under the surface, and no way there was calculated. So that state's energy isn't that of binding on top. HSE06-D3(BJ) is less sure here.", "r²SCAN+rVV10": 3.31, "HSE06-D3(BJ)": 3.46, "rev-vdW-DF2": 2.42, "RPBE": 1.24, "ωB97M-V": 3.63}, {"member": "acac", "note": "[Co with 1 acac] → [vacancy] + CoCl(acac). HSE06-D3(BJ) is less sure here.", "r²SCAN+rVV10": 2.25, "HSE06-D3(BJ)": 2.4, "rev-vdW-DF2": 1.54, "RPBE": -0.12}, {"member": "dmae", "note": "[Co with 1 dmae] → [vacancy] + CoCl(dmae). HSE06-D3(BJ) is less sure here. Its own record lists a doubt.", "r²SCAN+rVV10": 3.29, "HSE06-D3(BJ)": 3.41, "rev-vdW-DF2": 2.43, "RPBE": 0.63, "ωB97M-V": 3.76}, {"member": "hfac", "note": "[Co with 1 hfac] → [vacancy] + CoCl(hfac). HSE06-D3(BJ) is less sure here.", "r²SCAN+rVV10": 2.11, "HSE06-D3(BJ)": 2.19, "rev-vdW-DF2": 1.32, "RPBE": -0.31, "ωB97M-V": 2.5}], "agreement": {"margin": 0.03, "all methods but RPBE": {"on_each_member's_sign": {"agree": 13, "disagree": 0}, "on_each_pair's_order": {"agree": 50, "disagree": 22, "too_close_to_tell": 6}}, "all methods": {"on_each_member's_sign": {"agree": 11, "disagree": 2}, "on_each_pair's_order": {"agree": 40, "disagree": 29, "too_close_to_tell": 9}}, "HSE06-D3(BJ) against r²SCAN+rVV10": {"on_each_member's_sign": {"agree": 13, "disagree": 0}, "on_each_pair's_order": {"agree": 66, "disagree": 5, "too_close_to_tell": 7}, "mean_difference": 0.0792, "mean_absolute_difference_as_percent_of_the_mean_size": 6.5, "mean_absolute_difference_in_changes_between_members_as_percent_of_their_mean_size": 40.3}, "rev-vdW-DF2 against r²SCAN+rVV10": {"on_each_member's_sign": {"agree": 13, "disagree": 0}, "on_each_pair's_order": {"agree": 57, "disagree": 14, "too_close_to_tell": 7}, "mean_difference": -0.625, "mean_absolute_difference_as_percent_of_the_mean_size": 24.1, "mean_absolute_difference_in_changes_between_members_as_percent_of_their_mean_size": 66.9}, "ωB97M-V against r²SCAN+rVV10": {"on_each_member's_sign": {"agree": 8, "disagree": 0}, "on_each_pair's_order": {"agree": 24, "disagree": 0, "too_close_to_tell": 4}, "mean_difference": 0.315, "mean_absolute_difference_as_percent_of_the_mean_size": 11.2, "mean_absolute_difference_in_changes_between_members_as_percent_of_their_mean_size": 23.6}, "RPBE against r²SCAN+rVV10": {"on_each_member's_sign": {"agree": 11, "disagree": 2}, "on_each_pair's_order": {"agree": 48, "disagree": 19, "too_close_to_tell": 11}, "mean_difference": -2.09, "mean_absolute_difference_as_percent_of_the_mean_size": 75.9, "mean_absolute_difference_in_changes_between_members_as_percent_of_their_mean_size": 96.7}}}, {"quantity": "the energy of the whole removal from this site, in eV", "methods_and_checks": ["A model of a step in thermal atomic layer etching. Materials and reagents are varied systematically, so this pair needn't be a known or workable etch. Each value is the energy of its equation's right side less the left, so a large positive one is a very unfavourable step. What isn't in square brackets is a gas. Each gas is the one written molecule, though some would condense or form dimers, as those of Al and Ga do strongly. Plane-wave PAW DFT, with no zero-point terms. Learned potentials proposed the structures, r²SCAN+rVV10 converged them, and any other method is a single point on those. RPBE has no dispersion term, so can put a state that dispersion binds, as it does a large adsorbed molecule, far too high. This sort missed our check against the temperatures at which chlorosilanes and TiCl₄ begin to etch fluoride powders, which tests only an order. Over 17 cases, the energy of an atom's whole removal from one flat face in r²SCAN+rVV10 put 28 of 38 like pairs (74%) in the measured order, where the mark was 75% and chance gives 50%. Those cases rest on seven slabs, and no other ligand or sort of surface was tested. With two or more ligands on the atom, one search alone can miss a far lower form. "], "members": [{"member": "Br", "note": "[surface] + HBr → [vacancy] + CoClBr + HCl. HSE06-D3(BJ) is less sure here.", "r²SCAN+rVV10": 2.72, "HSE06-D3(BJ)": 2.88, "rev-vdW-DF2": 1.99, "RPBE": 0.74, "ωB97M-V": 2.98}, {"member": "CH₃", "note": "[surface] + CH₄ → [vacancy] + CoCl(CH₃) + HCl. HSE06-D3(BJ) is less sure here.", "r²SCAN+rVV10": 4.8, "HSE06-D3(BJ)": 4.94, "rev-vdW-DF2": 4.01, "RPBE": 2.74, "ωB97M-V": 5.03}, {"member": "C₂H₅", "note": "[surface] + C₂H₆ → [vacancy] + CoCl(C₂H₅) + HCl. In r²SCAN+rVV10 another spin of CoCl(C₂H₅) lies within 0.3 eV, which the other methods didn't calculate and may prefer. HSE06-D3(BJ) is less sure here. Its own record lists a doubt.", "r²SCAN+rVV10": 4.8, "HSE06-D3(BJ)": 5.0, "rev-vdW-DF2": 3.98, "RPBE": 2.75, "ωB97M-V": 5.13}, {"member": "H", "note": "[surface] + H₂ → [vacancy] + CoHCl + HCl. HSE06-D3(BJ), RPBE and rev-vdW-DF2 are less sure here. Its own record lists a doubt.", "r²SCAN+rVV10": 4.56, "HSE06-D3(BJ)": 4.6, "rev-vdW-DF2": 3.82, "RPBE": 2.47, "ωB97M-V": 4.68}, {"member": "HCOO", "note": "[surface] + HCOOH → [vacancy] + CoCl(HCOO) + HCl. HSE06-D3(BJ) is less sure here.", "r²SCAN+rVV10": 3.06, "HSE06-D3(BJ)": 3.27, "rev-vdW-DF2": 2.45, "RPBE": 1.28, "ωB97M-V": 3.28}, {"member": "I", "note": "[surface] + HI → [vacancy] + CoClI + HCl. HSE06-D3(BJ) is less sure here.", "r²SCAN+rVV10": 2.66, "HSE06-D3(BJ)": 2.83, "rev-vdW-DF2": 1.92, "RPBE": 0.67, "ωB97M-V": 2.95}, {"member": "Me₂amd", "note": "[surface] + H(Me₂amd) → [vacancy] + CoCl(Me₂amd) + HCl. HSE06-D3(BJ) and rev-vdW-DF2 are less sure here.", "r²SCAN+rVV10": 2.94, "HSE06-D3(BJ)": 3.14, "rev-vdW-DF2": 2.2, "RPBE": 1.11, "ωB97M-V": 3.23}, {"member": "NMe₂", "note": "[surface] + HNMe₂ → [vacancy] + CoCl(NMe₂) + HCl. HSE06-D3(BJ) and rev-vdW-DF2 are less sure here.", "r²SCAN+rVV10": 3.69, "HSE06-D3(BJ)": 4.03, "rev-vdW-DF2": 2.83, "RPBE": 1.68, "ωB97M-V": 4.19}, {"member": "OCH₃", "note": "[surface] + CH₃OH → [vacancy] + CoCl(OCH₃) + HCl. HSE06-D3(BJ) is less sure here.", "r²SCAN+rVV10": 3.47, "HSE06-D3(BJ)": 3.79, "rev-vdW-DF2": 2.63, "RPBE": 1.48, "ωB97M-V": 3.86}, {"member": "OH", "note": "[surface] + H₂O → [vacancy] + CoCl(OH) + HCl. HSE06-D3(BJ) is less sure here.", "r²SCAN+rVV10": 3.65, "HSE06-D3(BJ)": 3.9, "rev-vdW-DF2": 2.85, "RPBE": 1.64, "ωB97M-V": 3.94}, {"member": "acac", "note": "[surface] + Hacac → [vacancy] + CoCl(acac) + HCl. HSE06-D3(BJ) is less sure here.", "r²SCAN+rVV10": 2.45, "HSE06-D3(BJ)": 2.72, "rev-vdW-DF2": 1.81, "RPBE": 0.73, "ωB97M-V": 2.76}, {"member": "dmae", "note": "[surface] + Hdmae → [vacancy] + CoCl(dmae) + HCl. HSE06-D3(BJ) is less sure here. Its own record lists a doubt.", "r²SCAN+rVV10": 2.71, "HSE06-D3(BJ)": 3.01, "rev-vdW-DF2": 1.98, "RPBE": 1.05, "ωB97M-V": 3.07}, {"member": "hfac", "note": "[surface] + Hhfac → [vacancy] + CoCl(hfac) + HCl. HSE06-D3(BJ) is less sure here.", "r²SCAN+rVV10": 2.48, "HSE06-D3(BJ)": 2.76, "rev-vdW-DF2": 1.82, "RPBE": 0.75, "ωB97M-V": 2.82}], "agreement": {"margin": 0.03, "all methods but RPBE": {"on_each_member's_sign": {"agree": 13, "disagree": 0}, "on_each_pair's_order": {"agree": 73, "disagree": 0, "too_close_to_tell": 5}}, "all methods": {"on_each_member's_sign": {"agree": 13, "disagree": 0}, "on_each_pair's_order": {"agree": 69, "disagree": 2, "too_close_to_tell": 7}}, "HSE06-D3(BJ) against r²SCAN+rVV10": {"on_each_member's_sign": {"agree": 13, "disagree": 0}, "on_each_pair's_order": {"agree": 75, "disagree": 0, "too_close_to_tell": 3}, "mean_difference": 0.222, "mean_absolute_difference_as_percent_of_the_mean_size": 6.5, "mean_absolute_difference_in_changes_between_members_as_percent_of_their_mean_size": 9.8}, "rev-vdW-DF2 against r²SCAN+rVV10": {"on_each_member's_sign": {"agree": 13, "disagree": 0}, "on_each_pair's_order": {"agree": 74, "disagree": 0, "too_close_to_tell": 4}, "mean_difference": -0.746, "mean_absolute_difference_as_percent_of_the_mean_size": 22.1, "mean_absolute_difference_in_changes_between_members_as_percent_of_their_mean_size": 9.0}, "ωB97M-V against r²SCAN+rVV10": {"on_each_member's_sign": {"agree": 13, "disagree": 0}, "on_each_pair's_order": {"agree": 74, "disagree": 0, "too_close_to_tell": 4}, "mean_difference": 0.302, "mean_absolute_difference_as_percent_of_the_mean_size": 8.9, "mean_absolute_difference_in_changes_between_members_as_percent_of_their_mean_size": 10.3}, "RPBE against r²SCAN+rVV10": {"on_each_member's_sign": {"agree": 13, "disagree": 0}, "on_each_pair's_order": {"agree": 71, "disagree": 2, "too_close_to_tell": 5}, "mean_difference": -1.92, "mean_absolute_difference_as_percent_of_the_mean_size": 56.6, "mean_absolute_difference_in_changes_between_members_as_percent_of_their_mean_size": 17.1}}}, {"quantity": "the energy of the whole removal from the bulk crystal, in eV", "methods_and_checks": ["A model of a step in thermal atomic layer etching. Materials and reagents are varied systematically, so this pair needn't be a known or workable etch. Each value is the energy of its equation's right side less the left, so a large positive one is a very unfavourable step. What isn't in square brackets is a gas. Each gas is the one written molecule, though some would condense or form dimers, as those of Al and Ga do strongly. Plane-wave PAW DFT, with no zero-point terms. Learned potentials proposed the structures, r²SCAN+rVV10 converged them, and any other method is a single point on those. RPBE has no dispersion term, so can put a state that dispersion binds, as it does a large adsorbed molecule, far too high. This sort missed our check against the temperatures at which chlorosilanes and TiCl₄ begin to etch fluoride powders, which tests only an order. Over 17 cases, the energy of an atom's whole removal from one flat face in r²SCAN+rVV10 put 28 of 38 like pairs (74%) in the measured order, where the mark was 75% and chance gives 50%. Those cases rest on seven slabs, and no other ligand or sort of surface was tested. With two or more ligands on the atom, one search alone can miss a far lower form. "], "members": [{"member": "Br", "note": "[Co's share of the crystal] + HBr → CoClBr + HCl.", "r²SCAN+rVV10": 2.17, "HSE06-D3(BJ)": 2.21, "rev-vdW-DF2": 1.76, "RPBE": 0.63, "ωB97M-V": 2.25}, {"member": "CH₃", "note": "[Co's share of the crystal] + CH₄ → CoCl(CH₃) + HCl.", "r²SCAN+rVV10": 4.26, "HSE06-D3(BJ)": 4.27, "rev-vdW-DF2": 3.78, "RPBE": 2.63, "ωB97M-V": 4.3}, {"member": "C₂H₅", "note": "[Co's share of the crystal] + C₂H₆ → CoCl(C₂H₅) + HCl. In r²SCAN+rVV10 another spin of CoCl(C₂H₅) lies within 0.3 eV, which the other methods didn't calculate and may prefer. Its own record lists a doubt.", "r²SCAN+rVV10": 4.25, "HSE06-D3(BJ)": 4.33, "rev-vdW-DF2": 3.75, "RPBE": 2.64, "ωB97M-V": 4.4}, {"member": "H", "note": "[Co's share of the crystal] + H₂ → CoHCl + HCl. Its own record lists a doubt.", "r²SCAN+rVV10": 4.02, "HSE06-D3(BJ)": 3.93, "rev-vdW-DF2": 3.59, "RPBE": 2.36, "ωB97M-V": 3.95}, {"member": "HCOO", "note": "[Co's share of the crystal] + HCOOH → CoCl(HCOO) + HCl.", "r²SCAN+rVV10": 2.52, "HSE06-D3(BJ)": 2.6, "rev-vdW-DF2": 2.22, "RPBE": 1.17, "ωB97M-V": 2.55}, {"member": "I", "note": "[Co's share of the crystal] + HI → CoClI + HCl.", "r²SCAN+rVV10": 2.12, "HSE06-D3(BJ)": 2.15, "rev-vdW-DF2": 1.69, "RPBE": 0.56, "ωB97M-V": 2.22}, {"member": "Me₂amd", "note": "[Co's share of the crystal] + H(Me₂amd) → CoCl(Me₂amd) + HCl.", "r²SCAN+rVV10": 2.39, "HSE06-D3(BJ)": 2.47, "rev-vdW-DF2": 1.96, "RPBE": 1.0, "ωB97M-V": 2.5}, {"member": "NMe₂", "note": "[Co's share of the crystal] + HNMe₂ → CoCl(NMe₂) + HCl.", "r²SCAN+rVV10": 3.14, "HSE06-D3(BJ)": 3.36, "rev-vdW-DF2": 2.6, "RPBE": 1.58, "ωB97M-V": 3.46}, {"member": "OCH₃", "note": "[Co's share of the crystal] + CH₃OH → CoCl(OCH₃) + HCl.", "r²SCAN+rVV10": 2.93, "HSE06-D3(BJ)": 3.11, "rev-vdW-DF2": 2.39, "RPBE": 1.37, "ωB97M-V": 3.13}, {"member": "OH", "note": "[Co's share of the crystal] + H₂O → CoCl(OH) + HCl.", "r²SCAN+rVV10": 3.1, "HSE06-D3(BJ)": 3.23, "rev-vdW-DF2": 2.62, "RPBE": 1.54, "ωB97M-V": 3.21}, {"member": "acac", "note": "[Co's share of the crystal] + Hacac → CoCl(acac) + HCl.", "r²SCAN+rVV10": 1.91, "HSE06-D3(BJ)": 2.04, "rev-vdW-DF2": 1.58, "RPBE": 0.62, "ωB97M-V": 2.03}, {"member": "dmae", "note": "[Co's share of the crystal] + Hdmae → CoCl(dmae) + HCl. Its own record lists a doubt.", "r²SCAN+rVV10": 2.17, "HSE06-D3(BJ)": 2.34, "rev-vdW-DF2": 1.75, "RPBE": 0.94, "ωB97M-V": 2.34}, {"member": "hfac", "note": "[Co's share of the crystal] + Hhfac → CoCl(hfac) + HCl.", "r²SCAN+rVV10": 1.93, "HSE06-D3(BJ)": 2.08, "rev-vdW-DF2": 1.59, "RPBE": 0.64, "ωB97M-V": 2.09}], "agreement": {"margin": 0.03, "all methods but RPBE": {"on_each_member's_sign": {"agree": 13, "disagree": 0}, "on_each_pair's_order": {"agree": 73, "disagree": 0, "too_close_to_tell": 5}}, "all methods": {"on_each_member's_sign": {"agree": 13, "disagree": 0}, "on_each_pair's_order": {"agree": 69, "disagree": 2, "too_close_to_tell": 7}}, "HSE06-D3(BJ) against r²SCAN+rVV10": {"on_each_member's_sign": {"agree": 13, "disagree": 0}, "on_each_pair's_order": {"agree": 75, "disagree": 0, "too_close_to_tell": 3}, "mean_difference": 0.0931, "mean_absolute_difference_as_percent_of_the_mean_size": 3.8, "mean_absolute_difference_in_changes_between_members_as_percent_of_their_mean_size": 9.7}, "rev-vdW-DF2 against r²SCAN+rVV10": {"on_each_member's_sign": {"agree": 13, "disagree": 0}, "on_each_pair's_order": {"agree": 74, "disagree": 0, "too_close_to_tell": 4}, "mean_difference": -0.433, "mean_absolute_difference_as_percent_of_the_mean_size": 15.3, "mean_absolute_difference_in_changes_between_members_as_percent_of_their_mean_size": 9.0}, "ωB97M-V against r²SCAN+rVV10": {"on_each_member's_sign": {"agree": 13, "disagree": 0}, "on_each_pair's_order": {"agree": 74, "disagree": 0, "too_close_to_tell": 4}, "mean_difference": 0.117, "mean_absolute_difference_as_percent_of_the_mean_size": 4.5, "mean_absolute_difference_in_changes_between_members_as_percent_of_their_mean_size": 10.5}, "RPBE against r²SCAN+rVV10": {"on_each_member's_sign": {"agree": 13, "disagree": 0}, "on_each_pair's_order": {"agree": 71, "disagree": 2, "too_close_to_tell": 5}, "mean_difference": -1.48, "mean_absolute_difference_as_percent_of_the_mean_size": 52.1, "mean_absolute_difference_in_changes_between_members_as_percent_of_their_mean_size": 17.0}}}]}